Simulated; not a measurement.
{"formula": "SrAg2InAl", "space_group": "Imm2", "property": "relaxed structure and formation energy", "method": {"name": "r²SCAN", "program": "dft", "known_error": "On alloys and other crystals with few anions or none in our tests, it missed measured formation enthalpies by 0.05 eV per atom and volumes by 1.5% on average. Its competing phases and elements may have used any of our builds. Put on one zero, their energies agreed within 0.13 meV per atom in nine of ten, but about one magnetic run in fifty ended in another state."}, "notes": ["A learned potential took the relaxation's first steps, and DFT finished it. No distortion of lower symmetry was looked for, except any that an order of spins or orbitals brings, so the crystal may be unstable against one.", "The hull is built from a list of measured and predicted phases of these elements, in the same method. Most of those were relaxed by a learned potential and then loosely by DFT, which in a few left the potential's cell as it was.", "In our tests the cohesive energies of 22 transition metals missed by 0.4 eV per atom on average, and a compound carries its elements' errors in proportion.", "The states at the Fermi level are averaged over about 0.1 eV.", "A label such as Ag1 counts that element's sites, in the structure's order.", "The formation energy is relative to fcc Sr (ferromagnetic in r²SCAN, unlike the real metal; the moments lower that metal by about 8 meV per Sr atom), fcc Ag, tetragonal In and fcc Al.", "Our list of phases has no other structure of this formula, so none was compared."], "values": {"formation_energy_eV_per_atom": -0.286, "energy_above_hull_meV_per_atom": 72, "cohesive_energy_eV_per_atom": 2.99, "band_gap_eV": 0.0, "states_at_fermi_level_per_eV_per_atom": 0.38, "unenhanced_sommerfeld_coefficient_mJ_per_K2_per_mol_of_atoms": 0.9, "density_g_per_cm3": 6.18, "volume_Å3_per_atom": 23.93, "magnetic_order": "none", "dimensions_of_bonding": 3, "is_polar": true, "nearest_neighbours_Å": {"Ag–Al": 2.55, "In–Al": 2.74, "Sr–Ag": 3.48}, "neighbours": {"Sr": "8 Ag (4 at 3.48, 2 at 3.51 and 2 at 3.76 Å), 4 Al at 3.54 Å and 4 In (2 at 3.59 and 2 at 3.68 Å)", "Ag1": "1 Al at 2.55 Å, 2 In at 2.80 Å, 2 Ag at 2.90 Å and 4 Sr at 3.48 Å", "Ag2": "2 Al at 2.65 Å, 2 Ag at 2.90 Å, 4 In at 3.27 Å and 4 Sr (2 at 3.51 and 2 at 3.76 Å) [distorted cuboctahedron]", "In": "2 Al at 2.74 Å, 6 Ag (2 at 2.80 and 4 at 3.27 Å) and 4 Sr (2 at 3.59 and 2 at 3.68 Å) [distorted cuboctahedron]", "Al": "3 Ag (1 at 2.55 and 2 at 2.65 Å), 2 In at 2.74 Å and 4 Sr at 3.54 Å"}, "lowest_mixture_of_other_formulas": [{"formula": "Sr2Ag6Al3", "space_group": "R-3c", "share_of_atoms": 0.44, "formation_energy_eV_per_atom": -0.286, "structure_is_by_analogy": true}, {"formula": "SrIn2", "space_group": "P6_3/mmc", "share_of_atoms": 0.3, "formation_energy_eV_per_atom": -0.621, "structure_is_from": "the Materials Project"}, {"formula": "SrAg8Al4", "space_group": "I4/mmm", "share_of_atoms": 0.26, "formation_energy_eV_per_atom": -0.176, "structure_is_from": "OQMD"}], "energy_above_that_mixture_meV_per_atom": 72}, "structure": {"cell": {"a": 4.6, "b": 4.634, "c": 11.227}, "sites": [["Sr", "2a", 0, 0, 0], ["Ag", "2a", 0, 0, 0.3937], ["Ag", "2b", 0, 0.5, 0.7358], ["In", "2b", 0, 0.5, 0.2543], ["Al", "2a", 0, 0, 0.6211]], "relaxed_in": "r²SCAN", "before_relaxation": {"source": "a calculated one from the Alexandria database", "space_group": "Imm2", "cell": {"a": 4.571, "b": 4.595, "c": 11.614}, "sites": [["Sr", "2a", 0, 0, 0], ["Ag", "2a", 0, 0, 0.3969], ["Ag", "2b", 0, 0.5, 0.7342], ["In", "2b", 0, 0.5, 0.2546], ["Al", "2a", 0, 0, 0.6178]]}}, "notes_on_the_results": {"notes": ["No lower state came from starting with parallel spins. The first, coarse run had moments, which died in the relaxation."]}, "run_times": {"relaxation_and_ground_state": ["The learned potential PET-MAD, first guess at the structure, which DFT may not use (5 atoms): 15 s on 4 vCPUs (AMD EPYC).", "r²SCAN single point, 5 runs (5 atoms): from 8 s (256 k-points, light settings) to 23 s (864 k-points) on 4 vCPUs (AMD EPYC), summing to 73 s.", "r²SCAN relaxation, 3 runs (5 atoms): from 16 s (864 k-points, 6 steps) to 22 s (320 k-points, spin-polarised, 10 steps) on 16 vCPUs (AMD EPYC), summing to 56 s.", "r²SCAN single point with band energies (5 atoms, 432 k-points, bands at 258 k-points): 34 s on 4 vCPUs (AMD EPYC).", "Together these used 23 vCPU-minutes."]}}